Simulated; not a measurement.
{"formula": "CoRhZnGa", "space_group": "F-43m", "property": "magnetic moments under pressure", "method": {"name": "r²SCAN, from cells of slightly less and more volume with the shape and atoms relaxed, at 0 K", "program": "dft", "known_error": "In our tests of r²SCAN on three strongly magnetic metals, the net moment's fall with pressure was within 12% of the measured one in two of them, but three times too small in YFe₂, and in 29 crystals whose d ln m/d ln V was 1 or more, another meta-GGA found no magnetic order in half, and typically differed by a factor of two in the rest."}, "notes": ["The remaining notes are on the crystal's structure and ground state.", "r²SCAN puts the magnetic metals Cr, Fe and Co too low in energy beside many of their compounds, so one that has been made can seem unstable, most of all where that element is among its competing phases.", "r²SCAN can give a metal moments that are too large, or that the real one lacks, and can choose the wrong order."], "values": {"log_moment_slope_with_log_volume": 1.96, "hydrostatic_bulk_modulus_GPa": 171}, "structure": {"cell": {"a": 5.888}, "sites": [["Co", "4a", 0, 0, 0], ["Rh", "4b", 0.5, 0.5, 0.5], ["Zn", "4c", 0.25, 0.25, 0.25], ["Ga", "4d", 0.75, 0.75, 0.75]], "relaxed_in": "r²SCAN", "starting_structure": "a calculated one from the Open Quantum Materials Database"}, "ground_state": {"method": "r²SCAN", "program": "dft", "energy_above_hull_meV_per_atom": 44, "magnetic_order": "antiferromagnetic"}, "notes_on_the_results": {"notes": ["With 2% less and more volume (steps of 0.02 in ln V), and the shape and atoms relaxed, in the same magnetic order, the pressure changes by +3.57 and −3.25 GPa, which is a bulk modulus of 171 GPa.", "The integral of the spin density's size, which is 0.40 μB per atom, changes by −4.07% when squeezed and by +3.76% when stretched, so d ln m/d ln V is 1.96."]}, "run_times": {"this_property": ["r²SCAN relaxation in a fixed cell, 5 runs (8 atoms, 864 k-points, spin-polarised): from 10 s (2 steps) to 83 s (3 steps) on 16 vCPUs, summing to 2.6 min."]}}